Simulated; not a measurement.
{"step": "AlH2(Cp)* → AlH2* + (Cp)*", "abbreviations": {"Cp": "cyclopentadienyl, C5H5"}, "face": "RuAl(100)", "about": "Part of a network of reactions for the thermal atomic layer deposition of RuAl on itself. The slab was cut from the crystal at rev-vdW-DF2's lattice (a = 2.993 Å), and is 8.8 Å thick, with its lowest 57% of atoms held and Al outermost. In rev-vdW-DF2 it had the lowest surface energy of 8 endings of 5 low-index faces that aren't polar, each in its smallest cell, at chemical potentials midway between those of the film's equilibria with its two neighbouring solids. In rev-vdW-DF2's tests of this slab with Cl, CO and an adatom, a finer k-mesh than the energies' moved an energy of adsorption by up to 0.02 eV (0.9%), a wider cell (where the site was the same) by 0.02 eV (0.9%), and more held layers by 0.02 eV (1.2%), where the percentages are of those energies' mean size.", "method": "Plane-wave PAW DFT in our DFT code. rev-vdW-DF2 made the structures and vibrations, from starts that learned potentials proposed, and r²SCAN+rVV10, optB88-vdW and RPBE are single points on those structures. optB88-vdW is close kin to rev-vdW-DF2, so their agreement shows little, and RPBE has no dispersion, so it binds large fragments too weakly. A star marks what is adsorbed. Each fragment is alone in its cell on a clean face, where a film that grows is crowded and rough. Energies are electronic, with no zero-point energy unless they say so. The slab is Al48Ru36, with its lowest 48 atoms held, in a cell of 1.07 nm² by 27.5 Å, with a dipole correction. Its k-mesh is 2×2 shifted for structures and 3×3 for energies, which are extrapolated from a Gaussian smearing of 0.2 eV. Each energy had a search for lower electronic states. rev-vdW-DF2's also tested for a magnet, and the other methods have spin only where it found one. Wavenumbers are with the slab held still, so by the reduced mass the stretch of a bond to one of its atoms is too low, by up to about half where that atom is much the lighter. Reactants and products are each at their lowest found, and apart, from runs that aren't among those timed here. Free molecules and solids were relaxed in rev-vdW-DF2 too, in cells and meshes of their own, and each method has one cutoff for them and the slab. Atoms count as bonded within 1.22 times the sum of their covalent radii plus 0.1 Å, and hollows of different stacking aren't told apart.", "search": "The learned potential PET-MAD began 32 scans, and refined the lowest, which it also tried at 24 other places. Another learned potential climbed from 32 copies of the lowest tops. DFT tried 3 of the lowest paths, and a lower one may exist. Moves between sites and conformers are taken to be faster than the step. One calculator jumped between all these structures, which is the likely cause of any warning on its trajectory's energy.", "known_errors": ["Against 15 barriers of small molecules on Ru, Rh, Ir and NiAl, derived from measurements (three are those of functionals that match molecular beams, one of them RPBE), the mean absolute error was 0.41 eV (46% of the mean size) in rev-vdW-DF2, 0.50 (55%) in r²SCAN+rVV10, 0.35 (39%) in optB88-vdW and 0.16 (18%) in RPBE. On average rev-vdW-DF2 put the 7 from the gas 0.56 eV (77%) too low, the 5 splittings on the surface 0.29 eV (31%) too low and the 3 recombinations 0.28 eV (22%) too high. In rev-vdW-DF2, 29 differences between them of over 0.2 eV (0.87 on average) were 58% off, and 86% had the right sign. So rev-vdW-DF2 missed our pass mark (0.2 eV and 25%, with differences under 50% off and 85% right in sign). RPBE met it. Trends between faces are barely tested. No measured case had a halogen, a precursor or a large ligand, or was on Mo or a silicide.", "In all 26 whole reactions that were checked against tabulated enthalpies (of metal halides, carbonyls and RuO₄), all four methods put the way from the gaseous precursor to the film too far uphill, by a mean 1.6 to 1.9 eV a molecule (47% to 57% of the mean size). Their spread doesn't show this error, and how it's shared among the steps is unknown.", "A random 162 steps were searched again on PET-MAD alone, about three times as hard and from another seed. In rev-vdW-DF2 its top was over 0.1 eV lower (about 14% of a typical barrier) in 24, and that much higher in 11. Only 10 of the lower ones were converged saddles that lead to the products, and those were at most 0.5 eV lower.", "As a test of the program alone, VASP made r²SCAN+rVV10 single points on the same structures for 1099 steps of smaller fragments without spin. Its barriers differed from our DFT code's by a mean 0.004 eV (0.6% of their mean size), and by at most 0.03."], "outcome": "The top is a saddle that was converged on DFT's forces, with a negative curvature along its mode. DFT relaxations from its two sides gave the structures before and after it. Those could stop at 0.05 eV/Å, so either may be a shelf and no true minimum.", "top_above_the_reactants_eV": {"rev-vdW-DF2": 0.7, "r²SCAN+rVV10": 0.88, "optB88-vdW": 0.73, "RPBE": 0.77, "range": "0.18 eV, 23% of their mean size (0.18 eV without RPBE)"}, "top_above_the_free_molecule_eV": {"rev-vdW-DF2": -1.79, "r²SCAN+rVV10": -1.81, "optB88-vdW": -1.77, "RPBE": -0.83, "range": "0.98 eV, 63% of their mean size (0.04 eV without RPBE)", "signs": "agree"}, "reaction_energy_eV": {"rev-vdW-DF2": 0.15, "r²SCAN+rVV10": 0.46, "optB88-vdW": 0.17, "RPBE": 0.14, "range": "0.32 eV, 139% of their mean size (0.31 eV without RPBE)", "signs": "agree"}, "rates": {"about": "By transition-state theory, at kT/h over the highest in free energy of the top and the two sides, with no tunnelling, diffusion or count of equivalent paths. Where two fragments meet, a constant is per site, and is to be multiplied by both coverages. The adsorbate's atoms vibrate harmonically on a rigid slab, with imaginary modes and those under 50 cm⁻¹ raised to that, which understates the entropy of what is loosely bound.", "°C": [200, 300, 400], "forward": {"rev-vdW-DF2_zero_point_change_to_the_top_eV": -0.08, "rev-vdW-DF2_prefactor_over_the_top_at_300_°C_per_s": "2.6e+12", "log10_rate_constant_per_s": {"rev-vdW-DF2": [5.7, 6.9, 7.8], "r²SCAN+rVV10": [3.8, 5.3, 6.4], "optB88-vdW": [5.4, 6.7, 7.6], "RPBE": [5.0, 6.4, 7.3], "range": [1.9, 1.6, 1.4], "range_without_RPBE": [1.9, 1.6, 1.4]}}, "backward": {"rev-vdW-DF2_zero_point_change_to_the_top_eV": -0.03, "rev-vdW-DF2_prefactor_over_the_top_at_300_°C_per_s": "8.7e+11", "log10_rate_constant_per_s": {"rev-vdW-DF2": [6.4, 7.4, 8.1], "r²SCAN+rVV10": [7.7, 8.5, 9.0], "optB88-vdW": [6.2, 7.2, 7.9], "RPBE": [5.5, 6.6, 7.4], "range": [2.2, 1.9, 1.6], "range_without_RPBE": [1.5, 1.3, 1.1]}}, "from_the_gas": {"about": "Of an ideal gas that is trapped at every collision, and then either leaves or takes this step, on 15 sites a nm².", "collisions_per_site_and_s_at_10_Pa": [8300.0, 7600.0, 7000.0], "log10_chance_per_collision": {"rev-vdW-DF2": [0.0, 0.0, 0.0], "r²SCAN+rVV10": [0.0, 0.0, 0.0], "optB88-vdW": [0.0, 0.0, 0.0], "RPBE": [0.0, 0.0, -0.1], "range": [0.0, 0.0, 0.1], "range_without_RPBE": [0.0, 0.0, 0.0]}}}, "in_rev-vdW-DF2": {"apart": {"AlH2(Cp)*": "Al to 4 Al and 1 Ru; H to 1 Al (×2)", "AlH2*": "Al to 4 Al and 1 Ru; H to 1 Al (×2)", "(Cp)*": "C to 1 Al"}, "along_the_path": {"before": {"eV_against_the_top_on_the_structures_mesh": -0.71, "parting_Al1–C10_Å": 2.05, "bonded": "Al to 4 Al and 1 Ru; H to 1 Al (×2)"}, "top": {"eV_against_the_top_on_the_structures_mesh": 0.0, "parting_Al1–C10_Å": 2.74, "bonded": "Al to 4 Al and 1 Ru; C to 1 Al; H to 1 Al (×2)"}, "after": {"eV_against_the_top_on_the_structures_mesh": -0.14, "parting_Al1–C10_Å": 3.52, "bonded": "Al to 4 Al and 1 Ru; C to 1 Al (×2); H to 1 Al (×2)"}}, "at_the_top": {"bonds_to_the_slab_Å": {"Al1–Ru(s)": [2.54], "Al1–Al(s)": [2.56, 2.6, 2.72, 2.85], "C6–Al(s)": [2.25], "H12–Al(s)": [1.84], "H13–Al(s)": [1.87]}, "own_bonds_Å": {"C2–C4": 1.39, "C4–C6": 1.45, "C6–C8": 1.45, "C2–C10": 1.44, "C8–C10": 1.41, "Al1–H12": 1.73, "Al1–H13": 1.73}, "bader_charge_e": -0.96, "bader_charges_e": {"Al1": 1.49, "C2": -0.06, "C4": -0.09, "C6": -0.41, "C8": -0.15, "C10": -0.18}, "work_function_eV": {"clean": 3.36, "with_it": 3.56}, "d_band_centre_of_the_bonded_atoms_when_clean_eV": -1.24, "largest_move_of_a_slab_atom_Å": 0.24, "wavenumbers_cm-1": "55i 54 78 127 184 196 222 237 269 569 576 582 634 642 696 729 774 813 835 848 864 966 982 1002 1026 1047 1091 1223 1302 1343 1345 1349 1388 1432 3043 3048 3092 3115 3122", "structure_Å": "Al1 0.00 0.00 1.52; C2 2.70 -1.42 3.13; H3 3.04 -0.43 3.44; C4 3.51 -2.49 2.77; H5 4.60 -2.51 2.79; C6 2.67 -3.61 2.38; H7 2.97 -4.65 2.54; C8 1.31 -3.18 2.60; H9 0.44 -3.83 2.61; C10 1.33 -1.84 3.05; H11 0.48 -1.35 3.54; H12 -0.29 1.67 1.88; H13 -1.60 -0.51 1.94; Ru(s) 0.07 -0.16 -1.02; Al(s) 2.27 0.24 0.03; Al(s) -2.12 -0.63 0.15; Al(s) 0.56 -2.37 0.03; Al(s) -0.37 2.10 0.10; Al(s) 2.96 -3.85 0.16"}}, "notes": ["No barrier was sought between the gas and its adsorbed state."], "run_times": ["a search for a fragment's poses with the learned potential PET-MAD (97 atoms): 813 s on 16 vCPUs (AMD EPYC).", "a search for a step's saddles with the learned potential PET-MAD (97 atoms): 1,358 s on 16 vCPUs (AMD EPYC).", "rev-vdW-DF2 search for a saddle and its ends in our DFT code, with the learned potential PET-MAD choosing the steps, 2 runs (97 atoms): 457 to 879 s each on 16 vCPUs (AMD EPYC).", "rev-vdW-DF2 relaxation of a slab in our DFT code (84 atoms): 28 s on 16 vCPUs (AMD EPYC).", "rev-vdW-DF2 single point on a slab in our DFT code, with a search for lower electronic states, 3 runs (84 to 97 atoms): 16 to 319 s each on 16 vCPUs (AMD EPYC).", "r²SCAN+rVV10 single point on a slab in our DFT code, with a search for lower electronic states, 2 runs (84 to 97 atoms): 105 to 185 s each on 16 vCPUs (AMD EPYC).", "optB88-vdW single point on a slab in our DFT code, with a search for lower electronic states, 2 runs (84 to 97 atoms): 30 to 73 s each on 16 vCPUs (AMD EPYC).", "RPBE single point on a slab in our DFT code, with a search for lower electronic states, 2 runs (84 to 97 atoms): 25 to 45 s each on 16 vCPUs (AMD EPYC).", "searches for saddles and their ends with a learned potential, and not DFT (97 atoms): 27 s on one shared H100.", "rev-vdW-DF2 force constants of an adsorbate by finite differences in our DFT code, 3 runs (97 atoms): 326 to 532 s each on 16 vCPUs (AMD EPYC)."]}